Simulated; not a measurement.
{"formula": "Li4Y3ScS8", "space_group": "R-3m", "property": "effective masses", "method": {"name": "r²SCAN without spin–orbit coupling or phonons, as the bare bands' conductivity masses, averaged over each edge's carriers at 300 K", "program": "The DFT code and BoltzTraP2 26.3.1", "known_error": "In our tests against HSE06 with spin–orbit coupling, r²SCAN's mean masses were 8% off for the electrons of 12 semiconductors and 13% off for the holes of nine, which were mostly too light."}, "notes": ["A carrier's mass is the harmonic mean over directions.", "The distance to the next band is the least at one k-point, among the states within 0.1 eV of the edge.", "The calculated cell is nearly 4 copies of a smaller one. That folds the bands, so the next band can be the same one, brought from another wavevector.", "The remaining notes are on the crystal's structure and ground state.", "The gap in r²SCAN is typically 20 to 30% too narrow, by our tests."], "values": {"electron_mass_mₑ": 0.66, "electron_masses_by_direction_mₑ": {"in the ab plane": 0.58, "along c": 0.89}, "electron_density_of_states_mass_mₑ": 0.65, "effective_density_of_conduction_states_at_300_K_per_cm3": 1.3e+19, "distance_to_the_next_conduction_band_eV": 0.07, "hole_mass_mₑ": 0.96, "hole_masses_by_direction_mₑ": {"in the ab plane": 2.1, "along c": 0.46}, "hole_density_of_states_mass_mₑ": 2.8, "effective_density_of_valence_states_at_300_K_per_cm3": 1.2e+20, "distance_to_the_next_valence_band_eV": 0.02}, "structure": {"cell": {"a": 7.714, "c": 18.456}, "sites": [["Li", "3a", 0, 0, 0], ["Li", "9e", 0.5, 0, 0], ["Y", "9d", 0.5, 0, 0.5], ["Sc", "3b", 0, 0, 0.5], ["S", "6c", 0, 0, 0.2506], ["S", "18h", 0.161, 0.839, 0.5818]], "relaxed_in": "r²SCAN", "starting_structure": "a calculated one from the Alexandria database"}, "ground_state": {"method": "r²SCAN", "program": "dft", "energy_above_hull_meV_per_atom": 9, "magnetic_order": "none"}, "run_times": {"this_property": ["r²SCAN single point with band energies, 2 runs (16 atoms, 3×3×3 k-mesh): 8 s (bands at 1 k-point) and 16 s (bands at 31 k-points) on 4 vCPUs (Intel Xeon).", "r²SCAN single point with band energies, 4 runs (16 atoms, 3×3×3 k-mesh): from 5 s (bands at 115 k-points) to 10 s (bands at 112 k-points) on 16 vCPUs, summing to 31 s.", "BoltzTraP2, band interpolation and Boltzmann transport (16 atoms, 6 bands, 230 irreducible k-points): 6 s on 4 vCPUs (Intel Xeon).", "Together these used 10 vCPU-minutes."]}}